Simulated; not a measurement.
{"formula": "FrAmCl6", "space_group": "R-3m", "property": "electric field gradients and quadrupole couplings", "method": {"name": "r²SCAN+rVV10", "program": "dft", "known_error": "In our tests on 74 crystals, none a known magnet or with a U, 83 quadrupole couplings lay typically 10% from the measured ones, but small ones can be far off, and in four salts with nearly degenerate d orbitals Fe's Mössbauer splittings were mostly 1.6 to 3 times too large."}, "notes": ["The gradients are for atoms at rest. Vzz is the tensor's principal value of largest size. A coupling is the size of eQVzz/h, for the isotope's tabulated quadrupole moment Q (Stone, IAEA, INDC(NDS)-0833, 2021).", "Spin–orbit coupling is left out, which can move the gradients at and beside Am. In our tests it moved some heavy elements' by next to nothing, and Bi's in Bi₂Se₃ by over half.", "We haven't compared a gradient at Fr with measurement, so the known error doesn't cover it.", "The gradients are those of the magnetic state, whose order, uneven filling of the orbitals or slight distortion can give a site a gradient or an asymmetry that the structure's symmetry forbids. Where it makes a site's atoms differ, the largest is given. An NQR line leaves out the hyperfine field of that order, which would split it.", "The remaining notes are on the crystal's structure and ground state.", "Nearly all the compounds of Am and Fr from which the hull is built are copies of like elements' compounds, so a missing competing phase is likelier than usual.", "A partly filled 5f shell has several states in r²SCAN, and a calculation can end in one that is up to 0.1 eV per atom above the lowest, with another gap and another ranking of the magnetic orders. In our tests against measurement, r²SCAN bound trivalent americium too weakly, by about 0.8 eV for each Am atom, and tetravalent by 0.4. So it can make americium divalent where it really isn't.", "The ground state's moments on americium are the spins alone, without the orbital moments that spin–orbit coupling brings. In trivalent americium, the usual kind, the orbital moment cancels the spin, so americium may really have no moment.", "r²SCAN puts the filled 5f levels of americium too high and the empty ones too low, so the real gap may be much wider than r²SCAN's, as it was by 1.5 to 2 eV in our tests of three dioxides.", "r²SCAN+rVV10 can choose the wrong magnetic order, or give one to a crystal that really has none."], "values": {"sites": {"Fr": {"Vzz_1e21_V_per_m2": -1.74, "asymmetry": 0.04}, "Am": {"Vzz_1e21_V_per_m2": null}, "Cl": {"Vzz_1e21_V_per_m2": 11.3, "asymmetry": 0.16, "Vzz_axis": "towards a neighbouring Am", "isotope": "35Cl", "quadrupole_coupling_size_MHz": 22.3, "highest_NQR_line_MHz": 11.2}}}, "structure": {"cell": {"a": 9.871, "c": 9.12}, "sites": [["Fr", "3a", 0, 0, 0], ["Am", "3b", 0, 0, 0.5], ["Cl", "18h", 0.1191, 0.8809, 0.6621]], "relaxed_in": "r²SCAN+rVV10", "starting_structure": "a guess, made by putting other elements into another crystal's structure, with its cell estimated from like compounds, by learned potentials and a fit to DFT's volumes"}, "ground_state": {"method": "r²SCAN+rVV10", "program": "dft", "energy_above_hull_meV_per_atom": 89, "magnetic_order": "antiferromagnetic"}, "notes_on_the_results": {"notes": ["In 10²¹ V/m², Vzz comes out as −1.96 (asymmetry 0.13) at Am. That isn't given as a value, since the f shell may be partly filled, and this calculation can't be relied on for which of its orbitals are filled.", "By Löwdin's projections, Cl's p orbital along the axis of Vzz holds 1.63 electrons, and the two across it 1.83 each on average. These counts move charge from anions to cations, so they compare only between sites with like neighbours, and to about 0.03 electron. In our tests an imbalance of under 0.2 electron followed the gradient poorly."]}, "run_times": {"this_property": ["r²SCAN+rVV10 single point with electric field gradients (16 atoms, 80 k-points, spin-polarised): 80 s on 16 vCPUs (Intel Xeon).", "r²SCAN+rVV10 single point (16 atoms, 80 k-points, spin-polarised): 84 s on 16 vCPUs (Intel Xeon).", "Together these used 44 vCPU-minutes."]}}